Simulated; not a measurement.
{"formula": "Sc0.9In0.1NbO4", "space_group": "P2/c", "property": "random alloy", "of": {"alloy": "Sc1-xInxNbO4", "x": 0.1}, "method": {"name": "r²SCAN on a special quasirandom cell of 120 atoms, at 0 K and without the entropy of mixing; the gap is HSE06's without spin–orbit coupling, self-consistent on one k-point, plus what a dense mesh adds in the end members, and with degenerate band edges averaged", "program": "The DFT code, and icet 4.0 for the arrangement"}, "notes": ["In our tests two codes' mixing energies differed by up to 1.3 meV per atom, which here would be 0.09 eV in the interaction parameter.", "The cell holds only 2 In atoms, so it is a rough stand-in for a random alloy.", "The distances are means over each shared site's 6 nearest atoms.", "Our list of phases has no other structure of this formula, so none was compared.", "Coordinates of k are in the reciprocal axes of the conventional cell."], "caution": "Some of these results are doubtful; see the notes after them.", "values": {"band_gap_eV": 5.14, "band_gap_with_spin_orbit_eV": 5.14, "gap_type": null, "bowing_at_this_x_eV": null, "end_members_gaps_in_this_structure_eV": {"ScNbO4": 5.13, "InNbO4": 4.81}, "mixing_energy_meV_per_atom": 0.9, "interaction_parameter_eV_per_shared_site": 0.062, "formation_energy_eV_per_atom": -3.274, "density_g_per_cm3": 4.95, "volume_Å3_per_atom": 11.68, "volume_above_vegards_law_percent": 0.0, "mean_nearest_neighbour_distances_Å": {"Sc–O": 2.12, "In–O": 2.16}}, "structure": {"cell": {"a": 4.825, "b": 5.699, "c": 5.099, "beta": 91.08}, "sites": [[{"Sc": 0.9, "In": 0.1}, "2e", 0, 0.1825, 0.25], ["Nb", "2f", 0.5, 0.6833, 0.25], ["O", "4g", 0.2365, 0.1148, 0.5934], ["O", "4g", 0.2818, 0.3942, 0.062]], "relaxed_in": "r²SCAN", "starting_structure": "one between the relaxed ScNbO4 and InNbO4, both begun in the structure of ScNbO4, which is a calculated one from the Materials Project"}, "ground_state": {"method": "r²SCAN", "program": "dft", "energy_above_hull_meV_per_atom": 1}, "notes_on_the_results": {"notes": ["The conduction bottom has only 48% of its weight at Γ, unlike an end member's, so the gap counts as neither direct nor indirect. It may be narrower in a larger cell.", "The bowing has no value, since a band edge is unlike the end members'. Taken as they stand, the gaps would give −0.05 eV.", "That figure is of the gap from near k = (0.07, 0, −0.35) to Γ, which is 5.13 eV in ScNbO4 and 5.22 in InNbO4.", "The structure is the supercell's average, in ScNbO4's symmetry, and the atoms lie up to 0.05 Å from its sites. A learned potential took the relaxation's first steps, and DFT finished it.", "The formation energy is relative to hcp Sc (ferromagnetic in r²SCAN, unlike the real metal; the moments lower it by about 40 meV per atom), tetragonal In, bcc Nb and O₂ molecules."], "on_the_method": {"known_error": "In our tests on 35 oxides of early transition metals to which it gave over 4 eV, HSE06's gap was always wider than the measured one, mostly an edge of absorption, by 1.0 eV on average."}}, "run_times": {"this_property": ["r²SCAN single point, 7 runs (12 atoms): from 6 s (80 k-points) to 13 s (256 k-points) on 4 vCPUs, summing to 67 s.", "r²SCAN relaxation, 4 runs (12 atoms): from 8 s (48 k-points, 2 steps) to 13 s (72 k-points, 7 steps) on 4 vCPUs, summing to 43 s.", "r²SCAN relaxation (120 atoms, 2×2×2 k-mesh, 5 steps): 69 s on 16 vCPUs (AMD EPYC).", "r²SCAN single point with band energies, 7 runs (12 atoms): from 5 s (10 k-points, bands at 13 k-points) to 14 s (72 k-points, bands at 31 k-points) on 4 vCPUs, summing to 64 s.", "r²SCAN single point with band energies, 2 runs: 8 s (12 atoms, 72 k-points, bands at 149 k-points) and 68 s (120 atoms, 1 k-point, bands at 14 k-points) on 16 vCPUs (AMD EPYC).", "The learned potential PET-MAD, first guess at the structure, which DFT may not use (12 atoms): 18 s on 4 vCPUs (AMD EPYC).", "The learned potential PET-MAD, relaxations of the shaken end members, with the choice of their supercell (120 atoms): 76 s on 4 vCPUs (AMD EPYC).", "HSE06 single point with band energies, 4 runs (12 atoms, bands at 13 k-points): from 16 s (36 k-points) to 30 s (10 k-points) on 16 vCPUs (AMD EPYC), summing to 98 s.", "icet and the learned potential PET-MAD, search for a special quasirandom structure, and its relaxation to start DFT from (120 atoms): 53 s on 4 vCPUs (AMD EPYC).", "r²SCAN+SOC single point with band energies, 2 runs (12 atoms, 10 k-points, bands at 13 k-points): 10 to 11 s each on 4 vCPUs (AMD EPYC).", "HSE06 single point with unfolded bands (120 atoms, 1 k-point, bands at 13 k-points): 64 min on 16 vCPUs (AMD EPYC).", "Together these used 19 vCPU-hours.", "Its runs, timed or not, include those on its pure end members."]}}